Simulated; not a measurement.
{"series": "Capture at the levels of As_Si–Ga_Si in α-quartz SiO₂", "what_changes": "the charge", "about": "These values are gathered from the members' own records, and the series may have further members that aren't given here. A pair of members is compared in the methods that have both. The methods disagree on it if two put it in opposite orders, each by more than any stated margin, and it's otherwise too close to tell if one is within that margin. Signs are counted likewise. A percentage is null where the mean size is within the margin. Agreement between methods doesn't show that they're right.", "quantities": [{"quantity": "the level above the valence band, in eV", "methods_and_checks": ["DFT, in supercells of 120 to 224 sites, with the screened hybrid HSE06, r²SCAN with 1/ε∞ of exact exchange (DD-r²SCAN), the middle-range hybrid HISS and plain r²SCAN. Each has its own band edges and its own curves, along the line between the two charges' minima. A small v is a vacancy. HSE06's levels passed their lab check, missing 55 measured ones, mostly in Si, Ge and GaN, by 0.13 eV on average (10% of the gap), while HISS's and r²SCAN's failed it. HSE06's differences within a host missed by 0.14 eV, nearly their own mean size, its only three in oxides were about 0.4 eV too shallow, and no gate oxide or silicon nitride was checked."], "members": [{"member": "(+1/0)", "note": "Its own record has further notes. It's outside the gap in r²SCAN.", "HSE06": 0.5, "DD-r²SCAN": 2.25, "HISS": 1.11, "r²SCAN": -0.03}, {"member": "(0/-1)", "note": "-1 is never the stable charge. Its own record has further notes.", "HSE06": 5.62, "DD-r²SCAN": 7.48, "HISS": 6.52, "r²SCAN": 4.57}, {"member": "(-1/-2)", "note": "-1 is never the stable charge. Its own record has further notes.", "HSE06": 5.37, "DD-r²SCAN": 7.25, "HISS": 6.12, "r²SCAN": 4.49}], "agreement": {"margin": 0.03, "all methods": {"on_each_member's_sign": {"disagree": 0}, "on_each_pair's_order": {"agree": 3, "disagree": 0}}, "DD-r²SCAN against HSE06": {"on_each_member's_sign": {"agree": 3, "disagree": 0}, "on_each_pair's_order": {"agree": 3, "disagree": 0}, "mean_difference": 1.83, "mean_absolute_difference_as_percent_of_the_mean_size": 47.8, "mean_absolute_difference_in_changes_between_members_as_percent_of_their_mean_size": 2.5}, "HISS against HSE06": {"on_each_member's_sign": {"agree": 3, "disagree": 0}, "on_each_pair's_order": {"agree": 3, "disagree": 0}, "mean_difference": 0.753, "mean_absolute_difference_as_percent_of_the_mean_size": 19.7, "mean_absolute_difference_in_changes_between_members_as_percent_of_their_mean_size": 5.7}, "r²SCAN against HSE06": {"on_each_member's_sign": {"disagree": 0}, "on_each_pair's_order": {"agree": 3, "disagree": 0}, "mean_difference": -0.82, "mean_absolute_difference_as_percent_of_the_mean_size": 21.4, "mean_absolute_difference_in_changes_between_members_as_percent_of_their_mean_size": 10.2}}}, {"quantity": "the mean of the two charges' relaxation energies, in eV", "methods_and_checks": ["DFT, in supercells of 120 to 224 sites, with the screened hybrid HSE06, r²SCAN with 1/ε∞ of exact exchange (DD-r²SCAN), the middle-range hybrid HISS and plain r²SCAN. Each has its own band edges and its own curves, along the line between the two charges' minima. A small v is a vacancy. These missed their lab check: 20 in HSE06, mostly in GaN, were too large by 0.17 eV on average (53% of their mean), as an offset and not a factor, though changes within a host were good to 28%."], "members": [{"member": "(+1/0)", "note": "Its own record has further notes. HSE06's and r²SCAN's rest on an extended curve.", "HSE06": 1.22, "DD-r²SCAN": 1.66, "HISS": 1.57, "r²SCAN": 0.54}, {"member": "(0/-1)", "note": "-1 is never the stable charge. Its own record has further notes. r²SCAN's rests on an extended curve.", "HSE06": 2.57, "DD-r²SCAN": 2.99, "HISS": 2.89}, {"member": "(-1/-2)", "note": "-1 is never the stable charge. Its own record has further notes.", "HSE06": 1.74, "DD-r²SCAN": 1.91, "HISS": 1.89, "r²SCAN": 1.64}]}, {"quantity": "the classical barrier to capturing an electron, in eV, where the level is in the gap and the curves give one under 2.5", "methods_and_checks": ["DFT, in supercells of 120 to 224 sites, with the screened hybrid HSE06, r²SCAN with 1/ε∞ of exact exchange (DD-r²SCAN), the middle-range hybrid HISS and plain r²SCAN. Each has its own band edges and its own curves, along the line between the two charges' minima. A small v is a vacancy. These missed their lab check: half of 16 in HSE06 were 0.12 to 2.3 eV where the measured activation energy is under 0.09, so a high one doesn't show that the real capture is slow."], "members": [{"member": "(+1/0)", "note": "Its own record has further notes. HSE06's is over 2.5."}, {"member": "(0/-1)", "note": "-1 is never the stable charge. Its own record has further notes. r²SCAN's rests on an extended curve.", "HSE06": 0.0, "DD-r²SCAN": 0.06, "HISS": 0.02, "r²SCAN": 0.02}, {"member": "(-1/-2)", "note": "-1 is never the stable charge. Its own record has further notes.", "HSE06": 0.05, "HISS": 0.08, "r²SCAN": 0.02}]}, {"quantity": "the classical barrier to capturing a hole, in eV, where the level is in the gap and the curves give one under 2.5", "methods_and_checks": ["DFT, in supercells of 120 to 224 sites, with the screened hybrid HSE06, r²SCAN with 1/ε∞ of exact exchange (DD-r²SCAN), the middle-range hybrid HISS and plain r²SCAN. Each has its own band edges and its own curves, along the line between the two charges' minima. A small v is a vacancy. These missed their lab check: half of 16 in HSE06 were 0.12 to 2.3 eV where the measured activation energy is under 0.09, so a high one doesn't show that the real capture is slow."], "members": [{"member": "(+1/0)", "note": "Its own record has further notes. HSE06's, DD-r²SCAN's and HISS's rest on an extended curve.", "HSE06": 0.07, "HISS": 0.03}, {"member": "(0/-1)", "note": "-1 is never the stable charge. Its own record has further notes."}, {"member": "(-1/-2)", "note": "-1 is never the stable charge. Its own record has further notes. HSE06's is over 2.5. r²SCAN's rests on an extended curve."}]}]}